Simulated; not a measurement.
{"formula": "Mo3FeNiN", "space_group": "P2_13", "property": "relaxed structure and formation energy", "method": {"name": "r²SCAN", "program": "dft", "known_error": "On magnetic metals in our tests, it missed measured formation enthalpies by 0.08 eV per atom and volumes by 2% on average. Its competing phases and elements may have used any of our builds. Put on one zero, their energies agreed within 0.13 meV per atom in nine of ten, but about one magnetic run in fifty ended in another state."}, "notes": ["A learned potential took the relaxation's first steps, and DFT finished it. No distortion of lower symmetry was looked for, except any that an order of spins or orbitals brings, so the crystal may be unstable against one.", "The hull is built from a list of measured and predicted phases of these elements, in the same method. Most of those were relaxed by a learned potential and then loosely by DFT, which in a few left the potential's cell as it was.", "In our tests the cohesive energies of 22 transition metals missed by 0.4 eV per atom on average, and a compound carries its elements' errors in proportion.", "The states at the Fermi level are averaged over about 0.1 eV.", "Our list of phases has no other structure of this formula, so none was compared.", "The relaxed crystal is itself among the listed phases, one from the Materials Project.", "r²SCAN can give a metal moments that are too large, or that the real one lacks, and can choose the wrong order."], "values": {"formation_energy_eV_per_atom": -0.211, "energy_above_hull_meV_per_atom": 20, "cohesive_energy_eV_per_atom": 5.38, "band_gap_eV": 0.0, "states_at_fermi_level_per_eV_per_atom": 0.49, "unenhanced_sommerfeld_coefficient_mJ_per_K2_per_mol_of_atoms": 1.15, "density_g_per_cm3": 9.33, "volume_Å3_per_atom": 12.35, "magnetic_order": "ferromagnetic", "kind_of_order_is_decided_in_this_method": true, "net_moment_μB_per_formula_unit": 2.82, "dimensions_of_bonding": 3, "is_polar": false, "nearest_neighbours_Å": {"Mo–N": 2.09, "Fe–Ni": 2.47}, "neighbours": {"Mo": "2 N at 2.09 Å (156° apart), 3 Fe (1 at 2.69, 1 at 2.79 and 1 at 2.87 Å), 3 Ni (2 at 2.77 and 1 at 2.81 Å) and 6 Mo (4 at 2.80 and 2 at 2.81 Å)", "Fe": "3 Ni at 2.47 Å and 9 Mo (3 at 2.69, 3 at 2.79 and 3 at 2.87 Å)", "Ni": "3 Fe at 2.47 Å and 9 Mo (6 at 2.77 and 3 at 2.81 Å) [icosahedron]", "N": "6 Mo at 2.09 Å"}, "lowest_mixture_of_other_formulas": [{"formula": "Mo3Ni2N", "space_group": "P4_132", "share_of_atoms": 0.438, "formation_energy_eV_per_atom": -0.274, "structure_is_from": "the Materials Project"}, {"formula": "Mo", "share_of_atoms": 0.203}, {"formula": "Fe8Ni", "space_group": "I4/mmm", "share_of_atoms": 0.188, "formation_energy_eV_per_atom": -0.044, "structure_is_from": "Alexandria"}, {"formula": "Mo5N6", "space_group": "P6_3/mcm", "share_of_atoms": 0.172, "formation_energy_eV_per_atom": -0.595, "structure_is_by_analogy": true}], "energy_above_that_mixture_meV_per_atom": 20}, "structure": {"cell": {"a": 6.667}, "sites": [["Mo", "12b", 0.0443, 0.1277, 0.7981], ["Fe", "4a", 0.1762, 0.1762, 0.1762], ["Ni", "4a", 0.5678, 0.5678, 0.5678], ["N", "4a", 0.8756, 0.8756, 0.8756]], "relaxed_in": "r²SCAN", "before_relaxation": {"source": "a calculated one from the Materials Project", "space_group": "P2_13", "cell": {"a": 6.653}, "sites": [["Mo", "12b", 0.0467, 0.1282, 0.8025], ["Fe", "4a", 0.1783, 0.1783, 0.1783], ["Ni", "4a", 0.5653, 0.5653, 0.5653], ["N", "4a", 0.8747, 0.8747, 0.8747]]}}, "notes_on_the_results": {"notes": ["The formation energy is relative to bcc Mo, ferromagnetic bcc Fe, ferromagnetic fcc Ni and N₂ molecules."]}, "run_times": {"relaxation_and_ground_state": ["The learned potential PET-OMat, first guess at the structure, which DFT may not use (24 atoms): 7 s on 4 vCPUs (Intel Xeon).", "r²SCAN single point, 2 runs (24 atoms): 29 s (32 k-points, spin-polarised) and 48 s (250 k-points, light settings) on 4 vCPUs (Intel Xeon).", "r²SCAN single point, 10 runs (spin-polarised): from 12 s (24 atoms, 256 k-points, light settings) to 2.8 min (48 atoms, 5×5×5 k-mesh, light settings) on 16 vCPUs, summing to 17 min.", "r²SCAN relaxation, 2 runs (spin-polarised): 19 s (24 atoms, 128 k-points, 5 steps) and 2.2 min (48 atoms, 64 k-points, 6 steps) on 16 vCPUs (AMD EPYC).", "r²SCAN single point with band energies (24 atoms, 432 k-points, bands at 58 k-points, spin-polarised): 31 s on 16 vCPUs (AMD EPYC).", "Together these used 5.4 vCPU-hours."]}}